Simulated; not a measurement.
{"formula": "Hf2Rh9Sn", "space_group": "P4/mmm", "property": "Mössbauer parameters", "of": {"nucleus": "119Sn"}, "method": {"name": "r²SCAN", "program": "dft", "known_error": "In our tests its isomer shifts missed 27 measured ones by 0.12 mm/s on average, and its splittings were typically a quarter off, and too large for tin(II)."}, "notes": ["The parameters are for atoms at rest. Velocities are for the γ ray of 23.87 keV. The splitting has the sign of eQVzz, for the excited level's tabulated quadrupole moment Q of −132 mb (Stone, IAEA, INDC(NDS)-0833, 2021).", "The isomer shift is against CaSnO₃ or SnO₂, from the density at the nucleus by a straight line that is fitted to the measured shifts of 27 sites. How well it ranks similar crystals hasn't been tested.", "Spin–orbit coupling is left out, which can move the gradients at and beside Hf and Sn. In our tests it moved some heavy elements' by next to nothing, and Bi's in Bi₂Se₃ by over half."], "structure": {"cell": {"a": 3.924, "c": 11.734}, "sites": [["Hf", "2g", 0, 0, 0.3326], ["Rh", "1c", 0.5, 0.5, 0], ["Rh", "2e", 0, 0.5, 0.5], ["Rh", "2h", 0.5, 0.5, 0.3342], ["Rh", "4i", 0, 0.5, 0.1676], ["Sn", "1a", 0, 0, 0]], "relaxed_in": "r²SCAN", "starting_structure": "a guess, made by putting other elements into another crystal's structure, and relaxing or resizing it with learned potentials"}, "values": {"sites": {"Sn": {"isomer_shift_mm_per_s": 1.51, "quadrupole_splitting_mm_per_s": -0.09, "Vzz_1e21_V_per_m2": 1.12, "asymmetry": 0, "Vzz_axis": "along c"}}}, "ground_state": {"method": "r²SCAN", "program": "dft", "energy_above_hull_meV_per_atom": 2, "magnetic_order": "none"}, "notes_on_the_results": {"notes": ["By Löwdin's projections, Sn's valence shell holds 1.37 s and 2.63 p electrons, of which the p orbital along the axis of Vzz holds 0.88 electrons, and the two across it 0.87 each on average. These counts move charge from anions to cations, so they compare only between sites with like neighbours, and to about 0.03 electron. In our tests an imbalance of under 0.2 electron followed the gradient poorly. In a few test crystals an s electron was worth about +3.6 mm/s of shift, and a p electron −0.4."]}, "run_times": {"this_property": ["r²SCAN single point with electric field gradients (12 atoms, 1,024 k-points): 11 s on 16 vCPUs (AMD EPYC).", "r²SCAN single point with electric field gradients (12 atoms, 486 k-points): 49 s on 4 vCPUs (Intel Xeon).", "r²SCAN single point (12 atoms, 486 k-points): 67 s on 4 vCPUs (Intel Xeon).", "Together these used 11 vCPU-minutes."]}}